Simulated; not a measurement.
{"film": "WSi2", "face": "tetragonal WSi₂(112)", "precursor": "WOF4", "co_reactants": ["SiH3Cl"], "about": "A calculated cycle of thermal atomic layer deposition (ALD), in growth on one face of the film itself, so it says nothing of nucleation on another material. Its values are calculated, and use a measurement only where they say so. The precursor and the process may never have been tried, and volatility wasn't calculated. * marks an adsorbed species, (g) a gas and (s) a solid. Formulas show which atoms are joined, and no multiple bonds.", "caveat": "In rev-vdW-DF2's tests of this slab with Cl, CO and an adatom, a finer k-mesh than the energies' moved an energy of adsorption by up to 0.005 eV (0.3%), a wider cell (where the site was the same) by 0.04 eV (2.4%), and more held layers by 0.09 eV (5.5%), where the percentages are of those energies' mean size. Its outer atoms shift off their symmetric places, in patterns that lie within 0.02 eV a cell of one another. The film is taken to be this form of the crystal, though it may grow in another, or be amorphous.", "series": ["Thermal ALD on tetragonal WSi₂(112) with SiH3Cl, in which the metal's precursor changes", "Thermal ALD on tetragonal WSi₂(112) from WOF4, in which the co-reactant changes", "Thermal ALD from WOF4 and SiH3Cl, in which the film or its face changes"], "conditions": "WOF4 at 10 Pa for 2 s, then SiH3Cl at 100 Pa for 10 s, each followed by 5 s in vacuum.", "method": {"slab": "The slab was cut from the crystal at rev-vdW-DF2's lattice (a = 3.226, c = 7.858 Å), and is 8.4 Å thick, with its lowest 57% of atoms held and Si outermost. In rev-vdW-DF2 it had the lowest surface energy of 19 endings of 9 low-index faces that aren't polar, each in its smallest cell, at chemical potentials midway between those of the film's equilibria with its two neighbouring solids.", "dft": "Plane-wave PAW DFT in our DFT code. Each adsorbed fragment and each step was calculated alone on a slab about 11 to 14 Å wide. Learned potentials proposed poses and paths, and rev-vdW-DF2 gave the structures and the adsorbates' harmonic vibrations. r²SCAN+rVV10, optB88-vdW and RPBE are single points on those. optB88-vdW is close kin to rev-vdW-DF2, so their agreement shows little. RPBE has no dispersion, and can leave a molecule unbound on those structures, which acts as a false barrier to its landing, so its kinetics means little for bulky precursors.", "network": "The steps were listed by rule: the loss of each ligand, the scissions of small fragments, chosen transfers of H and of ligands, and the ways to volatile products. A step outside that list may be faster. A metal complex or silane that any of our cycles doses is taken only in the pose in which it lands, even where a step makes it on the face. Some have a form that is lower by 0.2 to about 2 eV, so such a step can be far too slow.", "rates": "Harmonic transition-state theory, on the adsorbates' own modes less a saddle's lowest, with those under 50 cm⁻¹ raised to that, and ideal gases with their full entropy. There's no tunnelling, and equivalent paths count once. Diffusion and a molecule's landing in its adsorbed state are assumed to have no barrier. An atom joins or leaves a solid, with no barrier, as a bare adatom. On a flat face a lone one usually lies well above the solid, so the last ligand may leave more easily at a real step or island. A metal atom can also do so with one of the face's O, as at a kink, and in a further run with one halogen. Either can give etching, which may or may not be real. Where DFT's layers of a compound film's own elements, or of Al or Zn, gather into islands, atoms also pass straight between those and the solids, which can speed etching as well as growth, though a step's values are a lone adatom's. Other atoms first have to leave theirs.", "simulation": "Our own mean-field rate equations, with 15 sites a nm² and nothing fitted to measurements, ran from the clean face for up to 100 cycles. Residues can go on building up for thousands, so even a growth that isn't marked as still changing may later fall, or stop. By-products never return, one with a metal, Si or B but no C or H leaves no faster than its vapour pressure in that functional allows (where it isn't also a reactant, and the calculated solids and 100 Pa of O2 can make it up; RPBE's is often many powers of ten above the others', and can give false etching), and the face keeps its structure. In a cycle, residues stay on top and block the face, and a solid that their chemical potentials favour is only noted. The precursor was also run by itself, on the steps that all its cycles on this face share, and once more with its metal's carbides, nitrides, oxides and phosphides free to grow and one atomic layer of the film within reach. Any carbon of its own can also become graphite, with no barrier, in a third such run, and in no other. In those three its own O, and its N except on a nitride, are crowded as its other fragments are. No other solid has a surface of its own, so the model can miss the growth of an oxide that ends a real window. The cycles ended sooner only where they repeated exactly, or were very slow to integrate. Any others are marked as still changing if their deposit varied by over 5% plus 0.005 atoms a nm² in the last 30, unless they swing. A swing's mean can depend on the time steps. The metal and each calculated compound of the film's two elements can grow, with no barrier to nucleation or to mixing, though a bare metal atom reaches a compound only through its pure solid, and one atomic layer of the earlier film can react in each cycle, or in the whole of a reactant's run by itself. Many windows rest on that depth. Si or B that nothing takes up stays adsorbed, so its dose limits itself by assumption. Bare foreign adatoms that are under 1e-20 a site name no solid, unless the face also holds islands of them, or bare carbon chains.", "crowding": "A fragment's binding weakens as in DFT's layers of it, or of one with the same two or more atoms other than H, and steeply beyond the densest, which a small cell can make too sharp for a large ligand. Any other, and NH3, is raised by the layer's spreading pressure times its van der Waals footprint, and if it's volatile by at most its binding. Any attraction in DFT's layers is left out, unless single atoms gather into islands. A gas with a calculated vapour pressure counts as volatile above 1e-4 Pa, a sharp switch that can itself start or stop the growth. Only this cycle's own layers lend their curves, so another cycle on this face may crowd the same fragment differently. A molecule that may lie on top of the layer takes almost no room, so one that evaporates slowly can pile up past a layer. A metal complex's saddle is raised as its reactants are, and any other by the mean of its two sides. There are no hydrogen bonds between unlike species, so NH3 and H2O are hindered too much. In 5678 of our rev-vdW-DF2 calculations of a fragment or a saddle in a layer of another, made after this rule was chosen, the mean rise was 0.52 eV, and 0.80 eV by this rule, whose mean error was 0.50 eV (77% of the rises' mean size). 40% of those layers were of O, CO, Cl or F, and 75% on pure metals. A full layer can jam, since a step's products need their whole size in it, which can give a false lack of growth. Growth can be very sensitive to those sizes: making one residue 7% smaller cut one cycle's a hundredfold, and giving fragments that differ only in H their own sizes, in place of one, moved some onsets by over 200 K, in several functionals alike. The model also assumes that H crowds only H, that bare metal atoms crowd only each other, that a co-reactant's own O, N, halogen, Si, B, Al or Zn species crowd only each other (but for O beside a halide or oxide precursor), and that all the rest crowd each other. In DFT's layers those groups do crowd each other. The assumption stands in for a real layer's defects and for reactions on top of it, so the groups' amounts can add up to more than a real face holds. One further run has a single group."}, "checks_against_measurements": ["This model missed our pass mark against published processes (70% of each outcome right, and temperatures within 50 K, better than guessing their median and 75% in order). So did an earlier version, whose cases guided its changes. It ran at its own doses, on flat faces, and is fitted to no case, but wasn't built blind to any. Growth counted, self-limited or not, at any temperature that the paper tried, unless one foreign solid stayed favoured. The figures are rev-vdW-DF2's. Its new cases are too few for a pass. Of 6 processes that grew the metal, it grew it in 3, but all of those are just old cases with one more dose. In 6 that grew an oxide or a nitride, it grew no metal, but nothing else either. For 7 precursors, its temperatures of decomposition were a mean 219 K from the published ones (42% of the absolute temperature; +162 K with its sign), or 120 K (23%; +40 K) if their carbon can become graphite, against 85 K for guessing their median. Many of the published ones are only upper bounds, and one is disputed. On the old cases, which are no test of the changes, it grew the metal in 19 of the 24 that did (RPBE in 4, and rev-vdW-DF2 in 2 if every adsorbate crowds every other), and wrongly in 3 of the 11 that didn't. It was off by 78 K (16%; +58 K) in 18 lowest reported temperatures of growth, against 47 K for guessing, and by 267 K (50%; +255 K) in 8 of decomposition, or 126 K (24%; +37 K) with graphite, against 86 K. Temperatures outside 50 to 650 °C count as those ends, and without graphite 9 of the 15 precursors didn't decompose below 650 °C. Most of the processes that grew the metal burn the ligands of Ru, Rh or Ir, and none confirms the model's growth from a chloride, or of a silicide or an aluminide.", "Against the tabulated enthalpies of 26 whole reactions of 12 precursors (halides, carbonyls and RuO₄), for each molecule of precursor, the mean absolute error was 1.57 eV (47% of the mean size) in rev-vdW-DF2, 1.59 (47%) in r²SCAN+rVV10, 1.94 (57%) in optB88-vdW and 1.76 (52%) in RPBE. Every one was too far uphill in every method, so the methods' spread doesn't show this error. VASP repeated three of them in all but RPBE, and was a further 0.05 to 0.36 eV uphill (2% to 13% of the error). In rev-vdW-DF2, 93 differences between them of over 0.3 eV (5.1 on average) were 15% off, and 95% had the right sign. So rev-vdW-DF2 missed our pass mark (0.5 eV and 15%). For 3 that burn two precursors' ligands, the mean absolute error was 5.53 eV (8.9% of the mean size) in rev-vdW-DF2, 4.46 (7.1%) in r²SCAN+rVV10, 5.67 (9.1%) in optB88-vdW and 4.88 (7.8%) in RPBE. So rev-vdW-DF2 missed our pass mark (the same).", "Against 15 barriers of small molecules on Ru, Rh, Ir and NiAl, derived from measurements (three are those of functionals that match molecular beams, one of them RPBE), the mean absolute error was 0.41 eV (46% of the mean size) in rev-vdW-DF2, 0.50 (55%) in r²SCAN+rVV10, 0.35 (39%) in optB88-vdW and 0.16 (18%) in RPBE. On average rev-vdW-DF2 put the 7 from the gas 0.56 eV (77%) too low, the 5 splittings on the surface 0.29 eV (31%) too low and the 3 recombinations 0.28 eV (22%) too high. In rev-vdW-DF2, 29 differences between them of over 0.2 eV (0.87 on average) were 58% off, and 86% had the right sign. So rev-vdW-DF2 missed our pass mark (0.2 eV and 25%, with differences under 50% off and 85% right in sign). RPBE met it. Trends between faces are barely tested. No measured case had a halogen, a precursor or a large ligand, or was on Mo or a silicide.", "Against 9 binding energies of H, O and small molecules on Ru, Rh and Ir, derived from measurements, the mean absolute error was 0.33 eV (29% of the mean size) in rev-vdW-DF2, 0.49 (43%) in r²SCAN+rVV10, 0.33 (29%) in optB88-vdW and 0.29 (25%) in RPBE. In rev-vdW-DF2, all of them were too strong. RPBE's error is mostly that of NH₃ and two alkanes, which it binds too weakly or not at all. In rev-vdW-DF2, 7 differences between them of over 0.2 eV (0.61 on average) were 25% off, and 100% had the right sign. So rev-vdW-DF2 missed our pass mark (0.2 eV and 25%, with differences under 50% off and 85% right in sign). Trends between faces are barely tested. No measured case had a halogen, a precursor or a large ligand, or was on Mo or a compound."], "this_network": {"fragments": 78, "steps": {"with a saddle": 109, "with no saddle on their lowest proposed path": 8, "with an estimated top": 4, "dropped, since a fragment of theirs falls apart by itself": 3}, "layers": 11}, "how_steps_are_given": "Each functional's list is the reaction energy and the barrier (electronic, in eV), and log10 of the rate constant per second at 200, 300 and 400 °C. All are for the bare face, and count from reactants that lie apart, so crowding changes them. A rate is the constant times each reactant's coverage, and a landing's is for one site at its dose's pressure. The bonds and the prefactor are rev-vdW-DF2's, and the prefactor goes with the electronic barrier at 300 °C. The lists of fastest steps rank only scissions, chosen transfers and desorption, and not additions or most other reverse steps, which may be faster.", "cycle": {"simulation": "rev-vdW-DF2's at 575 °C", "outcome": "self-limited growth, with solid SiO2 favoured", "its mean cycle's balance for each W atom, to two figures, without traces but with side reactions, which an endless supply of gas can make huge": "2.4 WOF4(g) + 10 SiH3Cl(g) → WSi2(s) + 1.4 WOF3(g) + 4.5 SiCl2(g) + 2.7 SiF2(g) + SiO(g) + 15 H2(g) + 1.2 HCl(g)", "route": "One closed route along that cycle's net flows, for one unit of WSi2. Others run beside it, so its net reaction needn't be the balance.", "net": {"reaction": "WOF4(g) + 5 SiH3Cl(g) → WSi2(s) + 2 SiF2(g) + SiO(g) + 5 H2(g) + 5 HCl(g)", "electronic energy, and free energy at 200, 300 and 400 °C with each gas at 1 bar, in eV": {"rev-vdW-DF2": [3.62, -0.81, -1.66, -2.51], "r²SCAN+rVV10": [4.72, 0.29, -0.56, -1.41], "optB88-vdW": [4.35, -0.08, -0.93, -1.78], "RPBE": [4.15, -0.29, -1.14, -1.99]}, "agreement": "The functionals agree on the sign at 300 °C, where they differ by up to 1.10 eV, or 103% of its mean size.", "by_other_methods": {"about": "Enthalpy at 298 K, partly from measurement. The gases and the solid's free atoms are in each method, in Gaussians, with rev-vdW-DF2's vibrations. The atoms condense by their elements' measured enthalpies of sublimation (CRC Handbook, 2000), and a compound forms from its elements in rev-vdW-DF2. It has no spin–orbit coupling, whose lowering of a heavy atom would put deposition further downhill. No rate or simulation uses it. Against the tabulated enthalpies of 12 reductions of gaseous halides and oxides by H₂, the mean absolute error was 0.46 eV (20% of the mean size) in ωB97M-V, 0.55 (23%) in ωB97M(2) and 0.35 (15%) in CCSD(T). So ωB97M-V missed our pass mark (0.5 eV and 15%). On the 26 reactions by which the slabs' methods were checked, the mean absolute error was 0.72 eV (21% of the mean size) in ωB97M-V, 0.85 (25%) in ωB97M(2) and 0.32 (9.4%) in CCSD(T). On the 3 that burn ligands, the mean absolute error was 1.68 eV (2.7% of the mean size) in ωB97M-V, 1.68 (2.7%) in ωB97M(2) and 0.32 (2.1%) in CCSD(T) (on the 1 that gave a value). No scored case had Rh or Ir.", "enthalpy_at_25_°C_eV": {"CCSD(T)": 2.76, "ωB97M-V": 2.64, "ωB97M(2)": 3.26}}}, "doses": [{"dose": "WOF4", "sum": "WOF4(g) + 4 Si* → WSi2(s) + 2 SiF2(g) + O*", "steps": [{"step": "WOF4(g) → WOF4*", "rev-vdW-DF2": [-0.56, 0.0, 3.7, 3.6, 3.6], "r²SCAN+rVV10": [-0.63, 0.0, 3.7, 3.6, 3.6], "optB88-vdW": [-0.69, 0.0, 3.7, 3.6, 3.6], "RPBE": [-0.02, 0.0, 0.0, 0.2, 0.4]}, {"step": "WOF4* → WOF3* + F*", "rev-vdW-DF2": [-2.41, 0.03, 12.1, 12.1, 12.1], "r²SCAN+rVV10": [-2.79, 0.0, 13.0, 13.1, 13.1], "optB88-vdW": [-2.33, 0.07, 11.7, 11.7, 11.8], "RPBE": [-1.87, 0.45, 7.6, 8.4, 9.0], "bonds_at_the_saddle": "W–F 2.22 Å", "log10_prefactor": 12.3}, {"step": "WOF3* → WOF2* + F*", "note": "Its lowest proposed path had no saddle. Any further barrier is the height of a pose on that path over the lowest one.", "rev-vdW-DF2": [-0.48, 0.0, 13.0, 13.1, 13.1], "r²SCAN+rVV10": [-0.62, 0.0, 13.0, 13.1, 13.1], "optB88-vdW": [-0.42, 0.0, 13.0, 13.1, 13.1], "RPBE": [-0.44, 0.0, 13.0, 13.1, 13.1], "log10_prefactor": 13.1}, {"step": "WOF2* → WOF* + F*", "note": "Its lowest proposed path had no saddle. Any further barrier is the height of a pose on that path over the lowest one.", "rev-vdW-DF2": [-1.59, 0.0, 13.0, 13.1, 13.1], "r²SCAN+rVV10": [-1.69, 0.0, 13.0, 13.1, 13.1], "optB88-vdW": [-1.56, 0.0, 13.0, 13.1, 13.1], "RPBE": [-1.82, 0.0, 13.0, 13.1, 13.1], "log10_prefactor": 13.1}, {"step": "WOF* → WO* + F*", "rev-vdW-DF2": [-0.36, 0.89, 3.3, 4.9, 6.1], "r²SCAN+rVV10": [-0.3, 0.94, 2.8, 4.5, 5.7], "optB88-vdW": [-0.35, 0.9, 3.2, 4.8, 6.0], "RPBE": [-0.55, 0.95, 2.7, 4.4, 5.7], "bonds_at_the_saddle": "W–F 2.12 Å", "log10_prefactor": 12.8}, {"step": "WO* → W(s) + O*, as at a kink, with no saddle by assumption", "reaction_energy_eV": {"rev-vdW-DF2": -0.54, "r²SCAN+rVV10": -0.7, "optB88-vdW": -0.56, "RPBE": -0.1}}, {"step": "Si* + F* → SiF*", "times": "2", "rev-vdW-DF2": [0.64, 1.33, -1.2, 1.3, 3.0], "r²SCAN+rVV10": [0.6, 1.56, -3.6, -0.7, 1.3], "optB88-vdW": [0.65, 1.32, -1.2, 1.3, 3.0], "RPBE": [0.67, 1.4, -2.0, 0.6, 2.4], "bonds_at_the_saddle": "F–Si 1.79 Å", "log10_prefactor": 12.9}, {"step": "SiF* + F* → SiF2*", "times": "2", "rev-vdW-DF2": [0.1, 0.81, 3.7, 5.2, 6.3], "r²SCAN+rVV10": [0.14, 0.86, 3.1, 4.7, 5.8], "optB88-vdW": [0.0, 0.8, 3.8, 5.3, 6.3], "RPBE": [0.16, 0.96, 2.0, 3.8, 5.1], "bonds_at_the_saddle": "Si–F 1.72 Å", "log10_prefactor": 12.3}, {"step": "SiF2* → SiF2(g)", "times": "2", "rev-vdW-DF2": [1.85, 1.85, -1.7, 1.5, 3.8], "r²SCAN+rVV10": [2.33, 2.33, -6.8, -2.7, 0.2], "optB88-vdW": [1.83, 1.83, -1.4, 1.8, 4.0], "RPBE": [1.39, 1.39, 3.2, 5.6, 7.2], "log10_prefactor": 17.8}, {"step": "1/2 W(s) + Si* → 1/2 WSi2(s)", "times": "2", "reaction_energy_eV": {"rev-vdW-DF2": -0.52, "r²SCAN+rVV10": -0.62, "optB88-vdW": -0.48, "RPBE": -0.51}}]}, {"dose": "SiH3Cl", "sum": "5 SiH3Cl(g) + O* → SiO(g) + 5 H2(g) + 5 HCl(g) + 4 Si*", "steps": [{"step": "SiH3Cl(g) → SiH3Cl*", "times": "5", "rev-vdW-DF2": [-0.34, 0.0, 5.0, 5.0, 4.9], "r²SCAN+rVV10": [-0.35, 0.0, 5.0, 5.0, 4.9], "optB88-vdW": [-0.39, 0.0, 5.0, 5.0, 4.9], "RPBE": [0.14, 0.14, 1.0, 1.5, 1.9]}, {"step": "SiH3Cl* → SiH2Cl* + H*", "times": "5", "rev-vdW-DF2": [-1.18, 0.29, 9.0, 9.4, 9.6], "r²SCAN+rVV10": [-1.35, 0.32, 8.6, 9.1, 9.4], "optB88-vdW": [-1.16, 0.38, 8.1, 8.6, 9.0], "RPBE": [-1.19, 0.31, 8.8, 9.2, 9.5], "bonds_at_the_saddle": "Si–H 1.56 Å", "log10_prefactor": 11.9}, {"step": "SiH2Cl* → SiHCl* + H*", "times": "5", "rev-vdW-DF2": [-0.41, 0.5, 7.1, 7.9, 8.5], "r²SCAN+rVV10": [-0.52, 0.57, 6.4, 7.3, 8.0], "optB88-vdW": [-0.33, 0.57, 6.4, 7.4, 8.0], "RPBE": [-0.25, 0.59, 6.1, 7.1, 7.8], "bonds_at_the_saddle": "Si–H 1.62 Å", "log10_prefactor": 12.3}, {"step": "SiHCl* → SiCl* + H*", "times": "5", "rev-vdW-DF2": [-0.16, 0.59, 6.9, 7.9, 8.6], "r²SCAN+rVV10": [-0.2, 0.67, 6.1, 7.2, 8.1], "optB88-vdW": [-0.15, 0.64, 6.4, 7.5, 8.3], "RPBE": [-0.23, 0.61, 6.7, 7.8, 8.5], "bonds_at_the_saddle": "Si–H 2.00 Å", "log10_prefactor": 13.1}, {"step": "SiCl* + H* → HCl* + Si*", "times": "5", "rev-vdW-DF2": [1.27, 1.53, -1.7, 1.0, 2.9], "r²SCAN+rVV10": [1.5, 1.88, -5.5, -2.1, 0.2], "optB88-vdW": [1.37, 1.62, -2.7, 0.2, 2.2], "RPBE": [1.23, 1.54, -1.9, 0.9, 2.8], "bonds_at_the_saddle": "Si–Cl 2.89 Å, Cl–H 1.54 Å", "log10_prefactor": 14.4}, {"step": "HCl* → HCl(g)", "times": "5", "rev-vdW-DF2": [0.27, 0.27, 11.5, 11.9, 12.1], "r²SCAN+rVV10": [0.29, 0.29, 11.3, 11.7, 12.0], "optB88-vdW": [0.3, 0.3, 11.2, 11.6, 11.9], "RPBE": [-0.02, 0.0, 13.0, 13.1, 13.1], "log10_prefactor": 14.2}, {"step": "Si* + O* → SiO*", "rev-vdW-DF2": [-0.03, 0.36, 9.0, 9.6, 10.1], "r²SCAN+rVV10": [0.07, 0.41, 8.4, 9.2, 9.7], "optB88-vdW": [-0.04, 0.38, 8.8, 9.5, 10.0], "RPBE": [-0.12, 0.35, 9.1, 9.7, 10.2], "bonds_at_the_saddle": "O–Si 2.49 Å", "log10_prefactor": 12.8}, {"step": "SiO* → SiO(g)", "rev-vdW-DF2": [2.45, 2.45, -9.0, -4.6, -1.5], "r²SCAN+rVV10": [2.81, 2.81, -12.9, -7.8, -4.3], "optB88-vdW": [2.32, 2.32, -7.6, -3.5, -0.6], "RPBE": [1.97, 1.97, -3.9, -0.4, 2.0], "log10_prefactor": 16.9}, {"step": "2 H* → H2*", "times": "5", "rev-vdW-DF2": [1.08, 1.73, -4.5, -1.4, 0.8], "r²SCAN+rVV10": [1.31, 1.92, -6.5, -3.0, -0.6], "optB88-vdW": [1.08, 1.8, -5.2, -2.0, 0.3], "RPBE": [1.06, 1.8, -5.1, -1.9, 0.3], "bonds_at_the_saddle": "H–H 0.95 Å", "log10_prefactor": 13.8}, {"step": "H2* → H2(g)", "times": "5", "rev-vdW-DF2": [0.06, 0.06, 11.3, 11.2, 11.2], "r²SCAN+rVV10": [0.06, 0.06, 11.4, 11.3, 11.2], "optB88-vdW": [0.08, 0.08, 11.1, 11.1, 11.1], "RPBE": [-0.02, 0.0, 12.2, 12.0, 11.8], "log10_prefactor": 11.8}]}]}, "competing_reactions": {"fastest_steps_of_each_reactant_and_ligand": {"WOF4*": [{"step": "WOF4* → WOF3* + F*", "values": "as above"}, {"step": "WOF4* → WOF4(g)", "rev-vdW-DF2": [0.56, 0.56, 10.9, 11.7, 12.3], "r²SCAN+rVV10": [0.63, 0.63, 10.1, 11.1, 11.7], "optB88-vdW": [0.69, 0.69, 9.4, 10.5, 11.3], "RPBE": [0.02, 0.02, 13.0, 13.1, 13.1], "log10_prefactor": 16.6}, {"step": "WOF4* + Si* → WOF3* + SiF*", "rev-vdW-DF2": [-1.77, 0.39, 8.5, 9.2, 9.7], "r²SCAN+rVV10": [-2.19, 0.46, 7.7, 8.5, 9.1], "optB88-vdW": [-1.68, 0.36, 8.8, 9.5, 9.9], "RPBE": [-1.2, 0.57, 6.6, 7.6, 8.4], "bonds_at_the_saddle": "W–F 2.06 Å, F–Si 2.01 Å", "log10_prefactor": 12.6}], "SiH3Cl*": [{"step": "SiH3Cl* → SiH3Cl(g)", "rev-vdW-DF2": [0.34, 0.34, 11.9, 12.3, 12.6], "r²SCAN+rVV10": [0.35, 0.35, 11.8, 12.2, 12.5], "optB88-vdW": [0.39, 0.39, 11.3, 11.8, 12.1], "RPBE": [-0.14, 0.0, 13.0, 13.1, 13.1], "log10_prefactor": 15.2}, {"step": "SiH3Cl* → SiH2Cl* + H*", "values": "as above"}, {"step": "SiH3Cl* → SiH3* + Cl*", "rev-vdW-DF2": [-1.28, 0.27, 8.7, 9.1, 9.4], "r²SCAN+rVV10": [-1.43, 0.32, 8.1, 8.7, 9.0], "optB88-vdW": [-1.26, 0.34, 7.9, 8.5, 8.9], "RPBE": [-1.3, 0.45, 6.7, 7.5, 8.0], "bonds_at_the_saddle": "Si–Cl 2.26 Å", "log10_prefactor": 11.5}]}, "the_precursor_alone": {"about": "One dose and purge of the precursor on the clean face at 400 °C, in rev-vdW-DF2's simulation.", "gases_given_off_less_taken_up_per_nm2": {"SiF2(g)": 8.9, "WOF4(g)": -7.3, "SiF4(g)": 1.1, "WO2F2(g)": 0.018}, "left_on_each_nm2": {"O*": 7.3, "F*": 7.0}, "one_of_its_routes": "WOF4(g) → W(s) + 4 F* + O*", "steps": [{"step": "WOF4(g) → WOF4*", "values": "as above"}, {"step": "WOF4* → WOF3* + F*", "values": "as above"}, {"step": "WOF3* → WOF2* + F*", "values": "as above"}, {"step": "WOF2* → WOF* + F*", "values": "as above"}, {"step": "WOF* → WO* + F*", "values": "as above"}, {"step": "WO* → W(s) + O*, as at a kink, with no saddle by assumption", "values": "as above"}]}, "by_thermodynamics": {"about": "Each reactant's most favourable overall reaction by itself or with the film, whatever its rate, among the calculated solids and this network's gases, by rev-vdW-DF2's free energy at 300 °C.", "WOF4": {"reaction": "3/4 WSi2(s) + WOF4(g) → 1/2 SiO2(s) + 7/4 W(s) + SiF4(g)", "electronic energy, and free energy at 200, 300 and 400 °C with each gas at 1 bar, in eV": {"rev-vdW-DF2": [-4.08, -3.86, -3.82, -3.79], "r²SCAN+rVV10": [-4.62, -4.4, -4.36, -4.33], "optB88-vdW": [-4.31, -4.08, -4.05, -4.01], "RPBE": [-3.41, -3.19, -3.15, -3.12]}, "agreement": "The functionals agree on the sign at 300 °C, where they differ by up to 1.21 eV, or 31% of its mean size."}, "SiH3Cl": {"reaction": "SiH3Cl(g) → 3/4 Si(s) + 1/4 SiCl4(g) + 3/2 H2(g)", "electronic energy, and free energy at 200, 300 and 400 °C with each gas at 1 bar, in eV": {"rev-vdW-DF2": [-0.21, -0.53, -0.59, -0.65], "r²SCAN+rVV10": [-0.18, -0.5, -0.56, -0.62], "optB88-vdW": [-0.17, -0.5, -0.56, -0.62], "RPBE": [-0.01, -0.33, -0.39, -0.45]}, "agreement": "The functionals agree on the sign at 300 °C, where they differ by up to 0.20 eV, or 38% of its mean size."}}, "decomposition_in_the_gas": {"method": "Single points in Gaussian bases in our DFT code, on PBE0-D3(BJ) structures, for the single steps that a search with the learned potential OrbMol-v2 found likeliest. Saddles have transition-state theory's rates, and bonds that break without one a ceiling, from rejoining at every collision. The rates are for 10 Pa of the vapour in 100 Pa of N2, and are forward ones alone, so less is lost where the products rejoin. Surfaces, chains and routes of several steps aren't counted, and can be far faster. Against 5 measured rates of silanes' and aluminium alkyls' eliminations at high pressure, the rates were off by a mean factor of 18.1 in ωB97M-V, 19.8 in PBE0-D3(BJ) and 86.0 in r²SCAN-D4. As free-energy barriers, in ωB97M-V, 8 differences between them of over 0.2 eV (0.68 on average) were 29% off, and 100% had the right sign. So ωB97M-V missed our pass mark (tenfold, with differences under 50% off and 85% right in sign). No transition metal's rate was checked, nor the slowing at low pressure. These rates aren't in the simulation.", "WOF4": {"fastest_at_400_°C": "WOF4 → WOF3 + F", "log10 of a ceiling on the calculated channels' forward rate per second at 200, 300 and 400 °C": {"ωB97M-V": [-39.7, -29.6, -22.5], "PBE0-D3(BJ)": [-39.5, -29.4, -22.4], "r²SCAN-D4": [-42.5, -31.9, -24.5], "ωB97M(2)": [-40.7, -30.4, -23.2], "CCSD(T)": [-40.8, -30.5, -23.3]}}, "SiH3Cl": {"fastest_at_400_°C": "SiH3Cl → SiHCl + H2", "log10 of the calculated channels' forward rate per second at 200, 300 and 400 °C": {"ωB97M-V": [-16.1, -11.2, -7.7], "PBE0-D3(BJ)": [-14.9, -10.2, -6.9], "r²SCAN-D4": [-14.4, -9.8, -6.6], "ωB97M(2)": [-17.2, -12.1, -8.5], "CCSD(T)": [-16.5, -11.5, -8.0]}}}}, "simulated_growth": {"about": "Simulated every 25 °C. Growth is the metal's atoms a nm² in the last cycle, and counts from 0.15. It's unlimited, as in chemical vapour deposition, if it's over 30 or if a dose of the precursor by itself still deposits over a quarter as much after 200 to 1,900 s of it, on the shared steps, which lack any traps or routes that this cycle's add. That deposit may then still be changing, by tenfold or more. What one reactant deposits otherwise is named at about that share, and etching is a net loss of the metal. Such rates assume an endless supply of gas. Self-limited growth needn't be saturated, since the cycle may clear the residues that stop a reactant by itself. A window is where growth is self-limited, the metal's share of the deposit is within 9 at.% of the film's, the precursor doesn't go on depositing with its residues, and no foreign solid is named. One is named only if it's favoured at the end of every dose (in unlimited growth, of the precursor's), among the elements and the incomplete set of compounds, nearly all binary, that were calculated. The face also has to hold over one atom a nm² of each of its foreign elements, even if only in whole ligands, so a solid may be favoured within a window too. Of several, the one that gains most for each of its atoms is named, though another may be more stable. Where the cycles swing, and no solid passes that test in all of them, one that passes it in over half of them is named. All four functionals put every checked deposition from a halide, a carbonyl or RuO4 too far uphill, by about half of its enthalpy's mean size, so a lack of growth, or etching, may be false even where they agree.", "doubt": "SiO leaves as fast as its vapour pressure in the model allows at 550 to 625 °C in rev-vdW-DF2; 550 to 650 °C in optB88-vdW. That rate is an upper bound, and the pressure can be several powers of ten off, so any etching, onset or end of growth there is unsure. Near or below the simulated amounts of Cl*, F*, O* and Si*, DFT's layers rebuild the face or react, so their saturation is unsure, and a real face may go on reacting.", "rev-vdW-DF2": {"outcomes": {"50 to 550 °C": "no growth of WSi2, with solid SiO2 favoured", "575 to 600 °C": "self-limited growth, with solid SiO2 favoured", "625 to 650 °C": "self-limited growth; a dose converts or removes nearly all of the main solid within reach, so the amounts may depend on that assumed depth"}, "°C": [100, 150, 200, 250, 300, 350, 400], "W in a cycle": [0, 0.024, 0.006, 0, 0, 0, 0], "Si in a cycle": [0, -0.015, 0.063, 0, 0, 0, 0], "W from the precursor alone": [0, 0, 0.027, 0.0083, 0, 0, 0], "still_changing_in_the_last_cycle": "175 to 200 and 250 °C", "earlier_cycles_that_did_grow_where_the_last_doesn't,_if_ten_or_more": {"200 °C": 25, "225 °C": 16, "250 °C": 27, "275 °C": 17, "300 °C": 12}, "where_the_layer_swings_from_cycle_to_cycle_so_that_the_last_ones'_mean_is_given": "575 to 600 °C", "at_400_°C_where_the_cycles_give_no_growth": {"left_on_each_nm2": {"O*": 16, "Si*": 15, "SiO*": 0.66}}}, "r²SCAN+rVV10": {"outcomes": {"50 to 650 °C": "no growth of WSi2, with solid SiO2 favoured"}, "°C": [100, 150, 200, 250, 300, 350, 400], "W in a cycle": [0, 0, 0.027, 0, 0, 0, 0], "Si in a cycle": [0, 0, -0.017, 0.027, 0.15, 0, 0], "W from the precursor alone": [0, 0, 0.01, 0.027, 0, 0, 0], "still_changing_in_the_last_cycle": "200 to 250 and 325 °C", "earlier_cycles_that_did_grow_where_the_last_doesn't,_if_ten_or_more": {"225 °C": 21, "250 °C": 28, "275 °C": 18, "300 °C": 12, "325 °C": 30, "350 °C": 20, "375 °C": 12}, "where_the_layer_swings_from_cycle_to_cycle_so_that_the_last_ones'_mean_is_given": "650 °C", "at_400_°C_where_the_cycles_give_no_growth": {"left_on_each_nm2": {"O*": 16, "SiO*": 4.8, "Si*": 2.8, "H*": 0.07}}}, "optB88-vdW": {"outcomes": {"50 to 225 °C": "no growth of WSi2, with solid SiO2 favoured", "250 °C": "self-limited growth, with solid SiO2 favoured", "275 to 550 °C": "no growth of WSi2, with solid SiO2 favoured", "575 to 625 °C": "self-limited growth, with solid SiO2 favoured", "650 °C": "self-limited growth, with solid SiO2 favoured; a dose converts or removes nearly all of the main solid within reach, so the amounts may depend on that assumed depth"}, "°C": [100, 150, 200, 250, 300, 350, 400], "W in a cycle": [0, 0.043, 0, 0.2, 0, 0, 0], "Si in a cycle": [0, -0.056, 0.026, 0.4, 0, 0, 0], "W from the precursor alone": [0, 0, 0, 0.0093, 0, 0, 0], "still_changing_in_the_last_cycle": "175 and 250 °C", "earlier_cycles_that_did_grow_where_the_last_doesn't,_if_ten_or_more": {"175 °C": 18, "200 °C": 17, "225 °C": 17, "275 °C": 27, "300 °C": 16, "325 °C": 10}, "where_the_layer_swings_from_cycle_to_cycle_so_that_the_last_ones'_mean_is_given": "575 to 600 °C", "at_225_°C_where_the_cycles_give_no_growth": {"left_on_each_nm2": {"O*": 14, "Cl*": 4.9, "H*": 4.8}, "most_limiting_step": "The face is still slowly filling with O, of which the doses remove less than they bring."}}, "RPBE": {"outcomes": {"50 to 650 °C": "no growth of WSi2"}, "°C": [100, 150, 200, 250, 300, 350, 400], "W in a cycle": [0, 0, 0, 0, 0, 0, 0.0062], "Si in a cycle": [0, 0, 0, 0, 0, 0.0053, 0.012], "W from the precursor alone": [0, 0, 0, 0, 0, 0, 0], "at_400_°C_where_the_cycles_give_no_growth": {"left_on_each_nm2": {"Si*": 12, "F*": 0.2, "H*": 0.17}, "most_limiting_step": "WOF4* → WOF3* + F*, in the dose and purge of WOF4. Its barrier on the bare face is 0.45 eV. Made ten times faster both ways, it raises the growth a few cycles later from 0.0062 to 0.05, the most of 20 tried that pile up no residue. Over the last 20 of 200 more cycles the mean growth is 0.042 with that haste, and 0.0062 without."}}, "rev-vdW-DF2, if every adsorbate crowds every other": {"50 to 375 °C": "no growth of WSi2, with solid SiO2 favoured", "400 to 475 °C": "no growth of WSi2", "500 to 525 °C": "self-limited growth, off the film's composition", "550 °C": "self-limited growth, off the film's composition, with solid SiO2 favoured", "575 °C": "self-limited growth, with solid SiO2 favoured; a dose converts or removes nearly all of the main solid within reach, so the amounts may depend on that assumed depth", "600 to 650 °C": "self-limited growth; a dose converts or removes nearly all of the main solid within reach, so the amounts may depend on that assumed depth"}, "rev-vdW-DF2, if a metal atom can join or leave the film with one halogen, as at a kink": {"50 to 550 °C": "no growth of WSi2, with solid SiO2 favoured", "575 to 600 °C": "self-limited growth, with solid SiO2 favoured", "625 to 650 °C": "self-limited growth; a dose converts or removes nearly all of the main solid within reach, so the amounts may depend on that assumed depth"}}, "one_simulated_cycle": {"about": "The mean of the last 28 of the 100 cycles, which swing, of rev-vdW-DF2's simulation at 575 °C, on each nm². Only the largest amounts are given.", "doses": [{"dose": "WOF4", "gases_given_off_less_taken_up": {"SiF2(g)": 1.3, "WOF4(g)": -1.1, "WOF3(g)": 0.66, "SiO(g)": 0.15}, "left_after_its_purge": {"O*": 14, "Si*": 13, "SiO*": 0.6}, "change_in_solids": {"WSi2(s)": 0.48}}, {"dose": "SiH3Cl", "gases_given_off_less_taken_up": {"H2(g)": 7.0, "SiH3Cl(g)": -4.8, "SiCl2(g)": 2.1, "HCl(g)": 0.56, "SiO(g)": 0.32}, "left_after_its_purge": {"Si*": 16, "O*": 14}, "change_in_solids": {}}]}, "simulated_window_up_to_400_°C": {"rev-vdW-DF2": "none", "r²SCAN+rVV10": "none", "optB88-vdW": "none", "RPBE": "none", "agreement": "No functional has one.", "rev-vdW-DF2, if every adsorbate crowds every other": "none", "rev-vdW-DF2, if a metal atom can join or leave the film with one halogen, as at a kink": "none", "self-limited growth, without the window's other conditions": {"rev-vdW-DF2": "none", "r²SCAN+rVV10": "none", "optB88-vdW": "250 °C", "RPBE": "none"}}}